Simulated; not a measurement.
{"step": "NH3* + O* → NH2* + OH*", "covered_by": "O*, 12 in the cell, or 10.7 a nm²", "face": "Mo(110)", "about": "Part of a network of reactions for the thermal atomic layer deposition of Mo on itself. The slab was cut from the crystal at rev-vdW-DF2's lattice (a = 3.149 Å), and is 6.7 Å thick, with its lowest 50% of atoms held. In rev-vdW-DF2's tests of this slab with Cl, CO and an adatom, a finer k-mesh than the energies' moved an energy of adsorption by up to 0.03 eV (1.5%), a wider cell (where the site was the same) by 0.02 eV (0.8%), and more held layers by 0.02 eV (0.9%), where the percentages are of those energies' mean size. ", "method": "Plane-wave PAW DFT in our DFT code. rev-vdW-DF2 made the structures and vibrations, from starts that learned potentials proposed, and r²SCAN+rVV10, optB88-vdW and RPBE are single points on those structures. optB88-vdW is close kin to rev-vdW-DF2, so their agreement shows little. RPBE has no dispersion, so it binds large fragments too weakly, to the slab and to each other. A star marks what is adsorbed. Energies are electronic, with no zero-point energy unless they say so. PET-MAD ran with D3 dispersion. The slab is Mo64, with its lowest 32 atoms held, in a cell of 1.12 nm² by 22.5 Å, with a dipole correction. Its k-mesh is 2×2 shifted for structures and 3×3 for energies, which are extrapolated from a Gaussian smearing of 0.2 eV. Each energy had a search for lower electronic states. rev-vdW-DF2's also tested for a magnet, and the other methods have spin only where it found one. In a bond or a structure the slab's atoms are marked (s) and the layer's (l), and z is from the slab's highest atom under the layer alone. Atoms count as bonded within 1.22 times the sum of their covalent radii plus 0.1 Å, and hollows of different stacking aren't told apart. Wavenumbers are with the slab held still, so by the reduced mass the stretch of a bond to one of its atoms is too low, by up to about half where that atom is much the lighter. The layer is held still too, so the stretch of a heavy atom's bond to one of its light atoms can be several times too low. The layer's copies are spectators, and whatever the equation names is added to them. Every structure has that same count, which stay whole on the slab but are arranged anew, and its energy is taken against the layer alone, as its own search arranged it, which needn't be the lowest way. What is added can squeeze the spectators into the rest of a small cell, which can cost more than on a wide face at this coverage. Only a metal atom that is added, bare or in a complex, may bond to spectators, and not if one of its ligands is their like. Any other bond to one counts as another species, and so as another step. Whether such a layer would form, or last at a process's temperature, isn't tested here. Each reactant and product is at its lowest found, in a cell of its own with the whole layer.", "the_layer_alone_in_rev-vdW-DF2": {"copies_by_their_bonds": {"O to 3 Mo": 11, "O to 4 Mo": 1}}, "search": "The learned potential PET-MAD began 18 scans and 40 guesses with the bonds half made, tried tops in 64 further arrangements of the spectators, and refined the lowest. DFT tried 3 of its lowest paths, and a lower one may exist. Moves between sites, of the spectators too, are taken to be faster than the step.", "known_errors": ["Against 15 barriers of small molecules on Ru, Rh, Ir and NiAl, derived from measurements (three are those of functionals that match molecular beams, one of them RPBE), the mean absolute error was 0.41 eV (46% of the mean size) in rev-vdW-DF2, 0.50 (55%) in r²SCAN+rVV10, 0.35 (39%) in optB88-vdW and 0.16 (18%) in RPBE. On average rev-vdW-DF2 put the 7 from the gas 0.56 eV (77%) too low, the 5 splittings on the surface 0.29 eV (31%) too low and the 3 recombinations 0.28 eV (22%) too high. In rev-vdW-DF2, 29 differences between them of over 0.2 eV (0.87 on average) were 58% off, and 86% had the right sign. So rev-vdW-DF2 missed our pass mark (0.2 eV and 25%, with differences under 50% off and 85% right in sign). RPBE met it. Trends between faces are barely tested. No measured case had a halogen, a precursor or a large ligand, or was on Mo or a silicide.", "That check is of clean faces. Among spectators only two values were checked, water's binding among O on Ru and CO's barrier to burning among O on Rh (with 0.44 of a layer, against the measured 0.5), and the mean absolute error was 0.18 eV (20% of the mean size) in rev-vdW-DF2, 0.33 (37%) in r²SCAN+rVV10, 0.18 (21%) in optB88-vdW and 0.27 (30%) in RPBE. These are too few for a pass.", "A lower arrangement may exist. A fragment that is no step's reactant has seldom had such a start.", "Of 161 random states and tops on covered faces, a search twice as long from another seed found one lower by over 0.1 eV for 29 (18%), by 1.12 eV at most, and only a higher one for 25. It found one for 1 of the 2 that had none.", "In 14 random cases with no spin in the narrower cells, VASP's r²SCAN+rVV10 gave the saddles' heights over their two ends within 0.008 eV of this program's on average (1.0% of their mean size), and 0.04 eV at worst."], "outcome": "The top is a saddle that was converged on DFT's forces, with a negative curvature along its mode. DFT relaxations from its two sides gave the structures before and after it. Those could stop at 0.05 eV/Å, so either may be a shelf and no true minimum.", "top_above_the_reactants_eV": {"covered": {"r²SCAN+rVV10": 1.25, "optB88-vdW": 1.3, "RPBE": 1.48}, "clean": {"rev-vdW-DF2": 0.94, "r²SCAN+rVV10": 0.95, "optB88-vdW": 0.94, "RPBE": 1.04}}, "top_above_the_products_eV": {"covered": {"rev-vdW-DF2": 1.07, "r²SCAN+rVV10": 1.12, "optB88-vdW": 1.05, "RPBE": 0.98, "range": "0.14 eV, 13% of their mean size (0.07 eV without RPBE)"}, "clean": {"rev-vdW-DF2": 0.66, "r²SCAN+rVV10": 0.69, "optB88-vdW": 0.64, "RPBE": 0.58}}, "reaction_energy_eV": {"covered": {"rev-vdW-DF2": 0.22, "r²SCAN+rVV10": 0.13, "optB88-vdW": 0.25, "RPBE": 0.5, "range": "0.37 eV, 135% of their mean size (0.12 eV without RPBE)", "signs": "agree"}, "clean": {"rev-vdW-DF2": 0.29, "r²SCAN+rVV10": 0.26, "optB88-vdW": 0.3, "RPBE": 0.46}}, "rise_of_the_top_from_the_clean_face_eV": {"r²SCAN+rVV10": 0.55, "optB88-vdW": 0.63, "RPBE": 0.78, "signs": "agree"}, "rates": {"about": "By transition-state theory, at kT/h over the highest in free energy of the top and the two sides, with no tunnelling, diffusion or count of equivalent paths. Where two fragments meet, a constant is per site, and is to be multiplied by both coverages. The adsorbate's atoms vibrate harmonically on a rigid slab, with imaginary modes and those under 50 cm⁻¹ raised to that, which understates the entropy of what is loosely bound. They leave out the layer's own vibrations and the entropy of its arrangements.", "°C": [200, 300, 400], "forward": {"rev-vdW-DF2_zero_point_change_to_the_top_eV": -0.16, "rev-vdW-DF2_prefactor_over_the_top_at_300_°C_per_s": "2.7e+12", "log10_rate_constant_per_s": {"rev-vdW-DF2": [0.4, 2.5, 4.0], "r²SCAN+rVV10": [0.8, 2.9, 4.3], "optB88-vdW": [0.3, 2.4, 3.9], "RPBE": [-1.7, 0.8, 2.6], "range": [2.5, 2.1, 1.7], "range_without_RPBE": [0.5, 0.5, 0.4]}}, "backward": {"rev-vdW-DF2_zero_point_change_to_the_top_eV": -0.13, "rev-vdW-DF2_prefactor_over_the_top_at_300_°C_per_s": "1.3e+13", "log10_rate_constant_per_s": {"rev-vdW-DF2": [3.1, 4.9, 6.2], "r²SCAN+rVV10": [2.6, 4.5, 5.8], "optB88-vdW": [3.3, 5.0, 6.3], "RPBE": [4.1, 5.7, 6.8], "range": [1.5, 1.2, 1.0], "range_without_RPBE": [0.7, 0.5, 0.5]}}}, "in_rev-vdW-DF2": {"apart": {"NH3*": "N to 1 Mo", "O*": "O to 3 Mo", "NH2*": "N to 2 Mo", "OH*": "O to 3 Mo"}, "along_the_path": {"before": {"eV_against_the_top_on_the_structures_mesh": -1.13, "parting_N1–H4_Å": 1.03, "forming_H4–O5_Å": 2.4, "bonded": "N to 1 Mo; O to 4 Mo"}, "top": {"eV_against_the_top_on_the_structures_mesh": 0.0, "parting_N1–H4_Å": 1.44, "forming_H4–O5_Å": 1.14, "bonded": "N to 2 Mo; O to 3 Mo"}, "after": {"eV_against_the_top_on_the_structures_mesh": -0.78, "parting_N1–H4_Å": 3.07, "forming_H4–O5_Å": 0.98, "bonded": "N to 2 Mo; O to 3 Mo"}}, "at_the_top": {"bonds_to_the_slab_Å": {"N1–Mo(s)": [2.27, 2.32], "O5–Mo(s)": [2.13, 2.16, 2.22]}, "own_bonds_Å": {"N1–H2": 1.03, "N1–H3": 1.03, "H4–O5": 1.14}, "bader_charge_e": -1.0, "bader_charges_e": {"N1": -1.19, "H2": 0.39, "H3": 0.4, "H4": 0.56, "O5": -1.16}, "work_function_eV": {"the_layer_alone": 5.94, "with_it": 5.63}, "wavenumbers_cm-1": "1057i 205 225 274 391 418 535 642 694 795 1260 1509 1626 3306 3401", "to_the_nearest_spectators_Å": ["H3–O(l) 2.44", "H3–O(l) 2.73", "N1–O(l) 2.79"], "structure_Å": "N1 0.00 0.00 1.80; H2 -0.06 -0.80 2.43; H3 -0.58 0.75 2.21; H4 1.16 0.85 1.79; O5 1.82 1.46 1.09; Mo(s) -1.41 -0.25 -0.03; Mo(s) 1.22 -0.32 -0.09; Mo(s) 0.44 2.42 -0.26; Mo(s) 3.11 2.65 -0.12; O(l) -2.76 0.71 1.12; O(l) -0.81 3.23 1.09; O(l) -1.91 -1.91 1.09"}}, "run_times": ["a search for a fragment's layers with the learned potential PET-MAD (89 atoms): 1,288 s on 16 vCPUs (AMD EPYC).", "anneals by molecular dynamics, and relaxations with a learned potential, and not DFT (76 atoms): 125 s on one shared H100.", "relaxations with a learned potential, and not DFT (76 atoms): 2 s on one shared H100.", "rev-vdW-DF2 relaxation of a slab in our DFT code, 5 runs (76 atoms): 40 to 62 s each on 16 vCPUs (AMD EPYC).", "rev-vdW-DF2 single point on a slab in our DFT code, with a search for lower electronic states, 3 runs (76 to 81 atoms): 17 to 507 s each on 16 vCPUs (AMD EPYC, Intel Xeon).", "a search for a fragment's poses with the learned potential PET-MAD (68 atoms): 48 s on 16 vCPUs (AMD EPYC).", "a search for a step's saddles with the learned potential PET-MAD, 2 runs (69 to 81 atoms): 311 to 323 s each on 16 vCPUs (AMD EPYC).", "a search for a fragment's poses among spectators with the learned potential PET-MAD (80 atoms): 166 s on 16 vCPUs (AMD EPYC).", "rev-vdW-DF2 search for a saddle and its ends in our DFT code, with the learned potential PET-MAD choosing the steps (81 atoms): 773 s on 16 vCPUs (AMD EPYC).", "r²SCAN+rVV10 single point on a slab in our DFT code, with a search for lower electronic states, 2 runs (76 to 81 atoms): 117 to 157 s each on 16 vCPUs (AMD EPYC).", "optB88-vdW single point on a slab in our DFT code, with a search for lower electronic states, 2 runs (76 to 81 atoms): 35 to 50 s each on 16 vCPUs (AMD EPYC).", "RPBE single point on a slab in our DFT code, with a search for lower electronic states, 2 runs (76 to 81 atoms): 31 to 35 s each on 16 vCPUs (AMD EPYC).", "rev-vdW-DF2 force constants of an adsorbate by finite differences in our DFT code (81 atoms): 392 s on 16 vCPUs (AMD EPYC)."]}